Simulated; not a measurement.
{"formula": "Zn2SnO4", "space_group": "P4_122", "property": "core-level shift in X-ray photoemission", "of": {"line": "Sn 3d", "reference": "white tin, in space group 141"}, "method": {"name": "r²SCAN without spin–orbit coupling, with a core electron taken out of one atom in a supercell of 56 atoms, and the valence electrons relaxed (ΔSCF). Our own script subtracts the reference crystal's result", "program": "VASP 6.6.1, with our DFT code and pydefect 0.10.1 for a charged supercell's images", "known_error": "In our tests on 16 lines of oxides with a gap, 11 shifts were 0.4 to 1.5 eV above the measured ones, by 1.1 on average, and the others, which were Ti's and those of the narrow-gap Bi₂O₂Se, were up to 0.8 below them."}, "notes": ["The hole leaves the supercell charged. The screening part includes a correction of +0.58 eV for its periodic images, with the electrons' permittivity of 4.1 that our DFT code gives in r²SCAN.", "Counted from the valence band's top, as the known error's measurements of such crystals are too, a shift tells as much of that top as of the atom's charge. Counted from the Fermi level, as most spectra are, the line would lie higher by up to that top's real distance from the conduction band. The top is r²SCAN's, whose error differs between kinds of state, so a small shift between two crystals with unlike tops may be the functional's.", "A positive shift is a higher binding energy than the reference's. The initial-state part is from the level's depth in the ground state, and the screening part is positive where the hole is screened less well than in the reference. Satellites, vibrations and surfaces are left out.", "The level's depth is from the crystal's own cell, and the screening part from two runs of the supercell with the same settings, with the hole and without. There the hole's atom is a species of its own, and the others may have softer PAW files.", "The reference was calculated at its measured structure.", "The remaining notes are on the crystal's structure and ground state.", "The gap of an oxide of Zn, Cd, In or tetravalent Sn in r²SCAN is often half the real one."], "values": {"binding_energy_from_the_valence_band_top_eV": 484.64, "binding_energy_shift_eV": -0.26, "initial_state_part_eV": -2.05, "screening_part_eV": 1.79, "counted_from": "the valence band's top", "reference_counted_from": "the Fermi level"}, "structure": {"cell": {"a": 6.133, "c": 8.615}, "sites": [["Zn", "4a", 0, 0.2249, 0], ["Zn", "4c", 0.2538, 0.2538, 0.375], ["Sn", "4b", 0.5, 0.234, 0], ["O", "8d", 0.0102, 0.2554, 0.7561], ["O", "8d", 0.2574, 0.4776, 0.9901]], "relaxed_in": "r²SCAN", "starting_structure": "a calculated one from the Alexandria database"}, "ground_state": {"method": "r²SCAN", "program": "our DFT code", "energy_above_hull_meV_per_atom": 8, "magnetic_order": "none"}, "run_times": {"this_property": ["Our DFT code, r²SCAN DFPT permittivity and Born charges with their ground state (28 atoms, 64 k-points, 64-point k-mesh for the density and further k-points of its own for the field's response): 70 s on 16 vCPUs (AMD EPYC).", "pydefect, image-charge correction: 3 s on 4 vCPUs (AMD EPYC).", "Its runs, timed or not, include those on its reference."]}}